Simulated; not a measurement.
{"title": "HF breaking the Ge–Ge back bond of (*Ge)(*Si)GeF₂, on Si₀.₅Ge₀.₅(100)-(2×1), with one F on each dimer atom (after 1 F₂), at site 5", "sort": "cleavage of a back bond", "process": "chemical etching, by neutral molecules or atoms in a vacuum, with no ions, light or solvent", "equation": "(*Ge)(*Si)GeF₂ + HF(g) → (*Si)GeF₃ + *GeH", "notation": "A star marks an atom that is bound to the rest of the solid, a dot a dangling bond, and (g) one molecule or atom in the gas.", "surface": "Si₀.₅Ge₀.₅(100)-(2×1), with one F on each dimer atom. It was made from the H-ended face, with F in place of each H. The surface had already been through (*Ge)(*Si)(*SiF)GeF + F₂(g) → (*Ge)(*Si)GeF₂ + *SiF₂. Each earlier step gave the lowest such product that a search found, whatever its barrier.", "molecules": ["HF, hydrogen fluoride"], "series": [{"series": "A molecule breaks one of a surface atom's bonds (the proton's relay: none; the surface: Si₀.₅Ge₀.₅(100)-(2×1), with one F on each dimer atom; the site: 5; the bond: to *Ge (a back bond); the atom's end groups: F₂; the atom's bonds to the solid: 2; the earlier steps: 1 × F₂)", "what_changes": "the etchant", "here": "HF"}, {"series": "A molecule breaks one of a surface atom's bonds (the etchant: HF; the proton's relay: none; the surface: Si₀.₅Ge₀.₅(100)-(2×1), with one F on each dimer atom; the site: 5; the atom's end groups: F₂; the atom's bonds to the solid: 2; the earlier steps: 1 × F₂; the kind of bond: one to the solid)", "what_changes": "the bond", "here": "to *Ge (a back bond)"}, {"series": "A molecule breaks one of a surface atom's bonds (the etchant: HF; the proton's relay: none; the atom's end groups: F₂; the atom's bonds to the solid: 2; the earlier steps: 1 × F₂; the kind of bond: one to the solid)", "what_changes": "the surface and its site, and where an atom has unlike bonds the one that breaks", "here": "Si₀.₅Ge₀.₅(100)-(2×1), with one F on each dimer atom; site 5; (*Ge)(*Si)GeF₂; bond to *Ge (a back bond)"}, {"series": "A molecule breaks one of a surface atom's bonds (the etchant: HF; the proton's relay: none; the surface: Si₀.₅Ge₀.₅(100)-(2×1), with one F on each dimer atom; the site: 5; the atom's end groups at first: F; the kind of bond: one to the solid; the earlier steps' gas: F₂)", "what_changes": "the number of earlier steps on that atom, and where an atom has unlike bonds the one that breaks", "here": "1, (*Ge)(*Si)GeF₂, bond to *Ge (a back bond)"}, {"series": "A molecule breaks one of a surface atom's bonds (the etchant: HX; the proton's relay: none; the surface: Si₀.₅Ge₀.₅(100)-(2×1), with one X on each dimer atom; the site: atom 54, (*Ge)(*Si)GeX₂; the bond: to *Ge (a back bond); the atom's end groups: X₂; the atom's bonds to the solid: 2; the earlier steps: 1 × X₂)", "what_changes": "the halogen X", "here": "F"}], "method": {"slab": "The slab was cut from the bulk crystal, with 7 atomic layers and an H-capped back. The lowest 2 layers and their H are held. For this record DFT relaxed all but the 32 held atoms of the slab's 82 (Ge₂₈Si₂₈H₁₆F₁₀), in a periodic cell of 11.07 by 11.07 Å at 90° (1.22 nm²) that is 25 Å high. The cell's sides and the held atoms' places were set beforehand, with our DFT code, another plane-wave PAW code.", "dft": "Plane-wave PAW DFT in VASP 6.6.1, with a cutoff of 500 eV, a 2×2 mesh of k-points shifted from Γ by 0.5 and 0.5 of a step, Gaussian smearing of 0.01 eV and a dipole correction. Each gas is one molecule in a box, at the same cutoff. The PAW datasets are VASP's F_GW_new, Ge_GW, Ge_d, H_GW and Si, whose projectors are applied in real space on slabs. Of an element's two, the one with the d shell as valence is for its atoms in the bonds that the search named, those that leave, those bound to N, O or F before the step, and a gas's. Structures were converged on r²SCAN+rVV10's own forces, to 0.03 eV/Å unless a doubt says otherwise, by our optimiser, in which a learned potential only chooses the next point. Each energy is then a single point from a fresh start, with its total moment held at a whole number. Where a closed shell on a slab had orbitals that polarise easily, or a narrow gap, a start with opposed moments was tried too, and a triplet if that won, if the gap was narrow or, in r²SCAN+rVV10, if one atom had filled and empty levels close together. A molecule with a small gap was tried at other total moments. Other methods began from r²SCAN+rVV10's moments, and on a slab kept an open shell's total. The lowest state is given, and that search can miss a lower one. The values in HSE06-D3(BJ), rev-vdW-DF2 and RPBE are such single points on r²SCAN+rVV10's structures, and not those methods' own minima or saddles. RPBE has no dispersion term, so can put a state that dispersion binds, as it does a large adsorbed molecule, far too high. Short launches in RPBE start each run, seed its spins, and print the charges of r²SCAN+rVV10's orbitals, which they then hold still. Their energies and forces, of which VASP can warn, aren't used. HSE06's exact exchange is on VASP's coarser grid (PRECFOCK = Fast), which by an estimate puts about 1% of such cases off by 0.02 to 0.05 eV, or over 10% of a small value.", "search": "Paths were searched with the potential PET-MAD (PET-MAD-S 1.6, learned from r²SCAN without spin), with D3(BJ) added. From 1 choice of reacting atoms it relaxed 96 poses with the bonds half made, tried to climb from 2 of them to saddles, and drove the bonds from 10 other starts, and found 12 paths, repeats included. 3 of the lowest paths were then tried in DFT. The record gives one that runs downhill from the gas if there is one, and otherwise the lowest, preferring those without side reactions. Each saddle has a negative curvature in DFT, and was followed down on both sides. A lower path, or another reaction altogether, may exist. Any barrier between the gas and the path's start wasn't searched for in DFT. Beside those counts, a second search from 22 new starts, with another learned potential, offered DFT two further paths. The path that is given came from it. The lowest product was also sought by a second search, from new starts.", "clusters": "A value “on a cluster” is the slab's in HSE06-D3(BJ), plus the named method's less HSE06-D3(BJ)'s on H13F3Ge4Si2, which is cut from each structure around the reacting atoms, with H on its 12 cut bonds. A gas is its own cluster. Those runs are PySCF's, all-electron and scalar-relativistic (X2C), with density fitting and no counterpoise correction. The functionals are in x2c-TZVPPall with added diffuse functions, and the VV10 and rVV10 terms are evaluated on densities that were converged without them. Whatever the cluster leaves out, such as most of a molecule's binding by dispersion, stays the hybrid's. As a test of the cut, the change from r²SCAN+rVV10 to HSE06-D3(BJ) in the barrier differs by 0.01 eV between cluster and slab, or 1% of that value. In six steps of deposition, ωB97M-V's values on a cluster lay a mean 0.07 eV (6%) from its values on the whole slab in our DFT code, mostly binding more, and 0.19 eV (25%) for one adsorption.", "zero_point_terms": "They are harmonic, from the vibrations of 10 atoms at and around the reacting bonds, with all the others held. DFT's are from central differences of 0.03 Å, which soften the turning of an X–H, so that a free H₂'s or HF's reads up to about 200i cm⁻¹. "}, "known_errors": ["Where 17 saddles from the same search were set against experiments, mostly for small molecules on silicon and metals, r²SCAN+rVV10's energy from the gas was off by 0.38 eV on average (70% of their mean size), and too low in 16. Against seven measured activation energies of eliminations from silanes, halodisilanes and germanes in the gas, r²SCAN+rVV10 with zero-point terms was off by 0.18 eV on average (8%), and missed our mark on the changes between like reactions (0.28 eV off, or about 100% of their mean size). On those molecules ωB97M-V (7%) and CCSD(T) (5%) met our marks. The highest step of one atom's removal didn't predict the measured activation energies of eight whole etches of Si and SiO₂, and missed our mark. Three of those, all by halogens or their atoms, had a stage for which no path to a stable product was found, and the other five were off by 0.8 eV on average (about 80%). These checks, and any counts of repeated searches, are from calculations in our DFT code, another code. The quickest 26 of 28 steps that were searched afresh in both codes had the same sort of outcome, though in one a search found only a part of the path. Their r²SCAN+rVV10 barriers and other energies differed by a mean 0.018 eV (under 2%), and by at most 0.05 eV but for two reaction energies (0.13 and 0.28 eV), whose searches probably found different products. The other 2 weren't compared.", "In a random 44 steps with a whole barrier, a harder search from another seed moved that by a mean 0.04 eV (3%), and lowered no highest saddle by over 0.05 eV, but in two it found only a barrier 0.3 or 0.5 eV (5 or 48%) higher. Of eight with a partial or stray path, it lowered one by 1.05 eV (75% of those barriers' mean). Of 11 with no barrier, it gave a saddle in one. ", "Energies are electronic ones, extrapolated to no smearing, with no zero-point, thermal or entropy terms and no spin–orbit coupling. They hold for this slab and coverage, and the slab's size wasn't varied for this case.", "A surface that earlier steps prepared may not be in its lowest form. "], "doubts": ["The alloy is one random arrangement, with each layer half Ge and every dimer Si–Ge, whereas Ge gathers at a real face."], "reacting_bonds": {"mechanism_searched": "The reacting Ge atom gains F, and the Ge atom from which it parts gains H.", "site_and_mechanism": "directly", "bonds_to_form": ["Ge54–F83", "Ge46–H84"], "bonds_to_break": ["F83–H84", "Ge54–Ge46"]}, "outcome": "One saddle was found on the path.", "values": [{"quantity": "barrier", "definition": "The energy of the saddle less that of the path's start.", "eV": {"r²SCAN+rVV10": 1.96, "HSE06-D3(BJ)": 2.12, "rev-vdW-DF2": 1.92, "RPBE": 1.92, "ωB97M-V on a cluster": 2.22}, "agreement": "The slab's 3 methods with dispersion span 0.20 eV, or 10% of r²SCAN+rVV10's value.", "zero_point_term_to_add_eV": {"r²SCAN+rVV10": -0.14}}, {"quantity": "saddle's energy from the gas", "definition": "The energy of the saddle less that of the reactants apart. It's negative where the saddle lies below the gas's level.", "eV": {"r²SCAN+rVV10": 1.39, "HSE06-D3(BJ)": 1.68, "rev-vdW-DF2": 1.44, "RPBE": 1.83, "ωB97M-V on a cluster": 1.75}, "agreement": "The slab's 3 methods with dispersion agree on the sign, and span 0.29 eV, or 21% of r²SCAN+rVV10's value. RPBE, without dispersion, has the same sign as r²SCAN+rVV10.", "zero_point_term_to_add_eV": {"r²SCAN+rVV10": -0.07}}, {"quantity": "reverse barrier", "definition": "The energy of the saddle less that of the path's end.", "eV": {"r²SCAN+rVV10": 1.41, "HSE06-D3(BJ)": 1.46, "rev-vdW-DF2": 1.3, "RPBE": 1.32, "ωB97M-V on a cluster": 1.68}, "agreement": "The slab's 3 methods with dispersion span 0.16 eV, or 11% of r²SCAN+rVV10's value.", "zero_point_term_to_add_eV": {"r²SCAN+rVV10": -0.08}}, {"quantity": "adsorption energy", "definition": "The energy of the path's start less that of the reactants apart. It's negative where the gas binds, before it reacts. Only places near the reacting sites were searched.", "eV": {"r²SCAN+rVV10": -0.57, "HSE06-D3(BJ)": -0.44, "rev-vdW-DF2": -0.48, "RPBE": -0.09, "ωB97M-V on a cluster": -0.48}, "agreement": "The slab's 3 methods with dispersion agree on the sign, and span 0.13 eV, or 23% of r²SCAN+rVV10's value. RPBE, without dispersion, has the same sign as r²SCAN+rVV10.", "zero_point_term_to_add_eV": {"r²SCAN+rVV10": 0.07}}, {"quantity": "reaction energy", "definition": "The energy of the path's end less that of the reactants apart. It's negative where the step releases energy. The product is the minimum in which this path ends, and may not be the lowest.", "eV": {"r²SCAN+rVV10": -0.02, "HSE06-D3(BJ)": 0.22, "rev-vdW-DF2": 0.14, "RPBE": 0.51, "ωB97M-V on a cluster": 0.06}, "agreement": "The slab's 3 methods with dispersion lie on both sides of zero, and span 0.24 eV.", "zero_point_term_to_add_eV": {"r²SCAN+rVV10": 0.02}}], "rate_constants": {"about": "log₁₀ of rates in s⁻¹ over one saddle at one site, by harmonic transition-state theory. Each takes its method's energies, and r²SCAN+rVV10's quantum vibrations of the atoms that the zero-point terms cover, with those under 50 cm⁻¹ raised to that. The spread is that of the methods with dispersion. It isn't the whole error, since tunnelling, other paths, anharmonic motion and the other atoms' entropy are left out. None is given where a barrier is too low for the theory, or from a molecule that the method binds by under 3kT. They haven't been checked against measurements, and aren't rates of growth or etching.", "tables": [{"of": "From the gas over the saddle. It's for a free site and an ideal gas at 1 Torr, and holds while adsorbed molecules mostly desorb again. None is given where they would mostly fill the site.", "rates": [{"celsius": 25, "log10_per_second": {"r²SCAN+rVV10": -19.4, "HSE06-D3(BJ)": -24.4, "rev-vdW-DF2": -20.3, "RPBE": -26.8, "ωB97M-V on a cluster": -25.4}, "spread_in_decades": 6.0}, {"celsius": 250, "log10_per_second": {"r²SCAN+rVV10": -9.9, "HSE06-D3(BJ)": -12.8, "rev-vdW-DF2": -10.4, "RPBE": -14.2, "ωB97M-V on a cluster": -13.4}, "spread_in_decades": 3.5}, {"celsius": 600, "log10_per_second": {"r²SCAN+rVV10": -4.8, "HSE06-D3(BJ)": -6.5, "rev-vdW-DF2": -5.1, "RPBE": -7.3, "ωB97M-V on a cluster": -6.8}, "spread_in_decades": 2.0}]}, {"of": "From the path's start over the saddle. The molecule can desorb instead, so this doesn't rank gases by how readily they react.", "rates": [{"celsius": 25, "log10_per_second": {"r²SCAN+rVV10": -18.4, "HSE06-D3(BJ)": -21.2, "rev-vdW-DF2": -17.8, "RPBE": null, "ωB97M-V on a cluster": -22.9}, "spread_in_decades": 5.1}, {"celsius": 250, "log10_per_second": {"r²SCAN+rVV10": -5.2, "HSE06-D3(BJ)": -6.8, "rev-vdW-DF2": -4.9, "RPBE": null, "ωB97M-V on a cluster": -7.8}, "spread_in_decades": 2.9}, {"celsius": 600, "log10_per_second": {"r²SCAN+rVV10": 1.9, "HSE06-D3(BJ)": 0.9, "rev-vdW-DF2": 2.1, "RPBE": null, "ωB97M-V on a cluster": 0.3}, "spread_in_decades": 1.8}]}, {"of": "Backwards from the path's end over the saddle.", "rates": [{"celsius": 25, "log10_per_second": {"r²SCAN+rVV10": -9.7, "HSE06-D3(BJ)": -10.6, "rev-vdW-DF2": -7.9, "RPBE": -8.2, "ωB97M-V on a cluster": -14.3}, "spread_in_decades": 6.4}, {"celsius": 250, "log10_per_second": {"r²SCAN+rVV10": 0.1, "HSE06-D3(BJ)": -0.5, "rev-vdW-DF2": 1.1, "RPBE": 0.9, "ωB97M-V on a cluster": -2.6}, "spread_in_decades": 3.7}, {"celsius": 600, "log10_per_second": {"r²SCAN+rVV10": 5.3, "HSE06-D3(BJ)": 5.0, "rev-vdW-DF2": 6.0, "RPBE": 5.8, "ωB97M-V on a cluster": 3.7}, "spread_in_decades": 2.3}]}]}, "notes": ["A separate search over sites and conformers found no product of this equation alone that lies more than 0.05 eV below this path's."], "states": {"about": "All of these are r²SCAN+rVV10's, unless a key names another method. An atom's number is its place in the cell, and a bonded neighbour is any atom within about 1.3 times the sum of the covalent radii, which at a saddle can be a mere contact. Energies count from the surface before the step, with any arriving gas far away. An imaginary wavenumber is from DFT's curvature along a direction that the optimiser's model gave, so its size is roughly a lower limit. Stiff vibrations are the harmonic ones above 1300 cm⁻¹, of the atoms around the reacting bonds alone. A slab's gap and edges are those of the whole thin slab at its k-points, surface states and underside included, so they aren't the material's own. Those points omit Γ, so they can overstate even the slab's gap, and serve only to compare states. Where a molecule has no bound empty level, its LUMO is a state of its box. The dipole is the whole cell's, and is positive where its positive end is on top. Bader's charges are left out where their basins were doubtful, and on a slab with covalent bonds between like atoms, where their signs can mislead. Hirshfeld's are on another scale, and are usually several times smaller. ", "in_order": [{"state": "the surface before the step", "is": "a minimum", "lengths_Å": {"Ge54–Ge46": 2.43}, "bonded_neighbours_Å": {"Ge46": "Si53 2.37, Ge54 2.43, Ge38 2.44, Ge33 2.46", "Ge54": "F81 1.72, F78 1.78, Si43 2.40, Ge46 2.43"}, "hirshfeld_charges_e": {"Ge46": -0.01, "Ge54": 0.36}, "gap_eV": {"r²SCAN+rVV10": 1.49, "HSE06-D3(BJ)": 1.91}, "band_edges_from_the_vacuum_eV": {"r²SCAN+rVV10": {"highest_filled": -7.05, "lowest_empty": -5.56}, "HSE06-D3(BJ)": {"highest_filled": -7.39, "lowest_empty": -5.48}}, "dipole_e_Å": -1.42}, {"state": "the arriving gas", "is": "a molecule of HF", "lengths_Å": {"F83–H84": 0.92}, "stiff_vibrations_per_cm": [4055], "bonded_neighbours_Å": {"F83": "H84 0.92", "H84": "F83 0.92"}, "hirshfeld_charges_e": {"F83": -0.22, "H84": 0.22}, "homo_lumo_gap_eV": {"r²SCAN+rVV10": 9.72, "HSE06-D3(BJ)": 10.73}}, {"state": "the path's start", "is": "a minimum", "energy_eV": -0.57, "lengths_Å": {"Ge54–F83": 3.35, "Ge46–H84": 3.94, "F83–H84": 0.95, "Ge54–Ge46": 2.43}, "stiff_vibrations_per_cm": [3530], "bonded_neighbours_Å": {"Ge46": "Si53 2.38, Ge54 2.43, Ge38 2.45, Ge33 2.46", "Ge54": "F81 1.72, F78 1.78, Si43 2.40, Ge46 2.43", "F83": "H84 0.95", "H84": "F83 0.95"}, "hirshfeld_charges_e": {"Ge46": 0.0, "Ge54": 0.36, "F83": -0.18, "H84": 0.15}, "gap_eV": {"r²SCAN+rVV10": 1.48, "HSE06-D3(BJ)": 1.9}, "dipole_e_Å": -1.31}, {"state": "the saddle", "is": "a saddle", "energy_eV": 1.39, "lengths_Å": {"Ge54–F83": 1.9, "Ge46–H84": 1.8, "F83–H84": 1.18, "Ge54–Ge46": 3.01}, "angles_deg": {"H84–F83–Ge54": 82, "Ge46–Ge54–F83": 70, "F83–H84–Ge46": 165, "Ge54–Ge46–H84": 43}, "imaginary_wavenumber_per_cm": 754, "bonded_neighbours_Å": {"Ge46": "H84 1.80, Si53 2.38, Ge38 2.43, Ge33 2.44, Ge54 3.01", "Ge54": "F81 1.72, F78 1.76, F83 1.90, Si43 2.42, Ge46 3.01", "F83": "H84 1.18, Ge54 1.90", "H84": "F83 1.18, Ge46 1.80"}, "hirshfeld_charges_e": {"Ge46": -0.05, "Ge54": 0.45, "F83": -0.1, "H84": 0.04}, "gap_eV": {"r²SCAN+rVV10": 1.28, "HSE06-D3(BJ)": 1.69}, "dipole_e_Å": -1.44}, {"state": "the path's end", "is": "a minimum", "energy_eV": -0.02, "lengths_Å": {"Ge54–F83": 1.71, "Ge46–H84": 1.54, "F83–H84": 2.86, "Ge54–Ge46": 3.66}, "stiff_vibrations_per_cm": [2050], "bonded_neighbours_Å": {"Ge46": "H84 1.54, Si53 2.36, Ge38 2.42, Ge33 2.44", "Ge54": "F83 1.71, F81 1.74, F78 1.76, Si43 2.39", "F83": "Ge54 1.71", "H84": "Ge46 1.54"}, "hirshfeld_charges_e": {"Ge46": 0.05, "Ge54": 0.5, "F83": -0.2, "H84": -0.07}, "gap_eV": {"r²SCAN+rVV10": 1.61, "HSE06-D3(BJ)": 2.03}, "dipole_e_Å": -1.47}]}, "structures": {"about": "Positions in Å of the reacting groups and the atoms that hold them, with the vacuum along +z. The minima and saddles are r²SCAN+rVV10's. The slab is periodic in its plane, so two bonded atoms may be printed a cell apart.", "the path's start": "Ge33 2.71 5.47 12.61; Ge38 0.03 8.35 12.46; Si43 4.15 9.78 13.84; Ge46 1.26 6.89 14.00; Si53 -0.58 6.02 15.22; Ge54 2.96 8.18 15.17; F78 4.29 7.00 15.29; F81 2.76 8.53 16.85; F83 2.33 5.06 16.22; H84 2.41 4.23 16.66", "the saddle": "Ge33 2.71 5.48 12.63; Ge38 0.01 8.36 12.46; Si43 4.20 9.82 13.85; Ge46 1.30 6.96 13.96; Si53 -0.55 5.97 15.07; Ge54 3.33 8.43 15.63; F78 4.21 6.92 15.52; F81 4.03 9.15 17.04; F83 1.94 7.74 16.73; H84 1.52 7.38 15.69", "the path's end": "Ge33 2.74 5.51 12.61; Ge38 -0.05 8.34 12.39; Si43 4.26 9.82 13.84; Ge46 1.25 6.95 13.88; Si53 -0.51 6.05 15.17; Ge54 4.02 8.43 15.76; F78 3.79 6.71 15.49; F81 5.69 8.36 16.25; F83 3.12 8.72 17.19; H84 1.95 8.08 14.66"}, "run_times": ["search for the lowest product with the learned potential PET-MAD and D3(BJ), 2 runs (82 to 84 atoms): 141 to 332 s each on 16 vCPUs (AMD EPYC, Intel Xeon).", "relaxations with the learned potential PET-MAD and D3(BJ) (82 atoms): 133 s on 8 vCPUs (AMD EPYC).", "search for the step's paths with the learned potential PET-MAD and D3(BJ) (84 atoms): 689 s on 16 vCPUs (AMD EPYC).", "starts for a second search with the learned potential PET-MAD and D3(BJ) (84 atoms): 293 s on 8 vCPUs (AMD EPYC).", "searches for saddles and their ends with a learned potential, and not DFT (84 atoms): 119 s on one shared H100.", "single points on a second search's paths with the learned potential PET-MAD and D3(BJ) (84 atoms): 72 s on 4 vCPUs (Intel Xeon).", "first guesses at the step's saddles with the learned potential PET-MAD and D3(BJ) (84 atoms): 160 s on 16 vCPUs (Intel Xeon).", "relaxations with a learned potential, and not DFT (84 atoms): 53 s on one shared H100.", "checks of the proposed structures with the learned potential PET-MAD and D3(BJ) (84 atoms): 21 s on 8 vCPUs (AMD EPYC).", "single points of a molecule or a capped cluster in HSE06-D3(BJ), ωB97M-V, r²SCAN+rVV10, in a triple-zeta basis, in PySCF, 4 runs (20 to 22 atoms): 128 to 246 s each on 16 vCPUs (AMD EPYC, Intel Xeon).", "single points of a molecule or a capped cluster in HSE06-D3(BJ), ωB97M-V, r²SCAN+rVV10, in a triple-zeta basis, in PySCF (2 atoms): 10 s on 8 vCPUs (AMD EPYC)."]}